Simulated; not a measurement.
{"formula": "Fe2VSi", "space_group": "Fm-3m", "property": "altermagnetism and spin splitting", "method": {"name": "r²SCAN", "program": "dft", "known_error": "Its classing of a given order agreed with a second analysis for all 137 antiferromagnets in our tests, so it is as sure as the calculated order and structure."}, "notes": ["The remaining notes are on the crystal's structure and ground state.", "r²SCAN can give a metal moments that are too large, or that the real one lacks, and can choose the wrong order."], "caution": "The crystal's structure or ground state is in some doubt; see the notes after the results.", "values": {"is_altermagnet": false, "largest_spin_moment_within_a_sphere_μB": 1.45}, "structure": {"cell": {"a": 5.629}, "sites": [["Fe", "8c", 0.25, 0.25, 0.25], ["V", "4a", 0, 0, 0], ["Si", "4b", 0.5, 0.5, 0.5]], "relaxed_in": "r²SCAN", "starting_structure": "a calculated one from the Materials Project"}, "ground_state": {"method": "r²SCAN", "program": "dft", "energy_above_hull_meV_per_atom": 0, "magnetic_order": "antiferromagnetic"}, "notes_on_the_results": {"notes": ["In the calculated order, spins are opposed in 1/3 of the Fe–Fe pairs at 2.81 Å and in 2/3 at 3.98 Å. The real crystal's pattern can be another.", "It isn't an altermagnet, since a translation takes one spin's atoms to the other's, which makes the two spins' bands the same at every k-point. None of the orders that were searched is one.", "The remaining notes are on the crystal's structure and ground state.", "In its magnetic order, a distortion strains the crystal by up to 2.4%, which is averaged out in the structure that is given."]}}